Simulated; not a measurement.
{"material": "amorphous La₂O₃", "defect": "Sb in place of La", "method": "These results are calculated by density functional theory, in the hybrid HSE06 unless a key names another functional. The film is modelled by 6 periodic cells, with no surface, which were chosen from 9 for a low energy and a wide gap. First the learned potential PET-MAD-S 1.6 quenched them from the melt at about 400 K/ps, with springs to keep hot anions from pairing. r²SCAN then aged each by keeping whichever of over 100 local disturbances lowered it, and r²SCAN+rVV10 relaxed it to zero stress. Plain r²SCAN then relaxed its atoms once more. Each site is a random La atom of a cell. The film only relaxes about the defect, and isn't melted or annealed with it, so an impurity that was there during growth may be bonded otherwise. Our plane-wave PAW DFT code relaxed each charge at fixed volume and spin, first in r²SCAN (500 eV) from distorted starts and from the neighbouring charges' structures, and then in HSE06 (450 eV) from the best of those, at Γ. Spin–orbit coupling and zero-point motion are left out. Charged cells have Kumagai and Oba's correction, and vertical levels that of Gake et al., both in our own code, with the film's dielectric constants from perturbation theory in r²SCAN, at Γ in one to three of its cells.", "known_error": "In our tests, mostly on vacancies, H and main-group guests in oxides and nitrides, a site's thermodynamic level in HSE06 moved by 0.05 eV in VASP at the same structures (root mean square), by 0.2 in a cell four times as large, and by 0.2 with 60% more starts, which moved a mean of six sites by 0.1. Most hardly moved, and a few by 1 eV or more. Those starts moved HSE06's vertical levels by 0.4 eV, and formation energies in both HSE06 and r²SCAN by 0.2, apart from two sites in Si₃N₄. Where we compared them, HSE06's gaps of such cells lay from about 1.5 eV under measured ones (SiO₂ and AlN) to about 1 over (Nb₂O₅), so whether a level near an edge is in a real film's gap isn't settled.", "check_against_measurements": "In HSE06, eleven vertical levels in amorphous oxides were 0.9 eV from measured absorption, photoemission and detrapping energies (root mean square), which misses our bar of 0.6, though an absorption also has the attraction that these leave out. The error in a change was 1.2 eV, against 2.1 for predicting none. HSE06's thermodynamic levels in two silicate glasses failed against redox potentials in melts: under 80% of pairs were in order, and changes were worse than predicting none. A melt compensates each charge and these cells don't, and the errors follow the defect's charge, by about 1 eV for each unit.", "definitions": "A level is the Fermi level at which two relaxed charges are equal in energy, whatever barrier lies between them. A vertical level keeps the atoms of its first charge, and has no attraction between electron and hole. Each method's edges are its own highest filled and lowest empty levels of the same cell with nothing added. They can be tail states, and they and the film's own traps can lie on the miscoordinated atoms that a fast quench leaves. U is the level at which a charge gains an electron less that at which it loses one. It is given only at sites where every carrier is on or beside the defect, and the spin on the Sb changes in both steps with no bond between anions made or broken, so its mean needn't be the difference of the mean levels. A carrier counts as spread if under about half of it lies in a sphere of 15 atoms' volume. So small a cell can't hold a shallow, hydrogen-like state. A state with no unpaired electron is spin-restricted. Each method has its own state of each charge, which is the lowest that it found, except that one with a spread carrier has to be 0.7 eV lower to count, and one with a carrier trapped elsewhere 0.5 eV. Charges that weren't tried can be lower, as the film itself can trap further carriers. A bond is any contact within 0.45 Å of the covalent radii's sum that no third atom bridges at over 80°. Formation energies have the Fermi level at the method's own valence edge, and exchange atoms with rhombohedral Sb and double hcp La. They leave out what the glass itself gained, where undoing the defect shows a gain. If the Sb held all the change, its formal valence would be the charge plus 3. An atom's spin or share is that in its Voronoi cell.", "charges_tried": ["+2", "+1", "0", "−1"], "site": "3 of 6", "place_angstrom": [6.99, 3.82, 8.95], "bonds_of_the_La_that_was_there_in_r2scan": "O at 2.29, O at 2.38, O at 2.46, O at 2.50, O at 2.53, O at 2.57, O at 2.65 Å", "the_host_cells_atoms_by_number_of_bonds_in_r2scan": {"La": {"5": 4, "6": 26, "7": 11, "8": 1}, "O": {"3": 3, "4": 49, "5": 10, "6": 1}}, "structure_before_relaxing_made_from_the_r2scan_host": {"lattice_angstrom": [[12.016, 0.162, -0.108], [0.164, 12.496, -0.089], [-0.107, -0.09, 12.37]], "positions_angstrom": {"La1": [8.09, 1.04, 2.44], "La2": [10.42, 8.41, 5.29], "La3": [-0.1, 2.39, 2.33], "La4": [3.98, 11.62, 10.92], "La5": [6.84, 1.63, 11.67], "La6": [10.46, 0.33, 5.22], "La7": [6.87, 6.96, 11.58], "La8": [8.24, 8.17, 2.29], "La9": [6.95, 2.65, 5.37], "La10": [9.88, 7.03, 9.17], "La11": [1.73, 8.96, 7.64], "La12": [0.61, 5.46, 6.5], "La13": [4.09, 5.59, 7.23], "La14": [5.44, 10.59, 2.0], "La15": [4.31, 4.54, 11.42], "La16": [10.5, 10.83, 1.85], "La17": [5.06, 8.24, 4.88], "La18": [2.74, 5.06, 3.24], "La19": [1.53, 2.1, 5.25], "La20": [10.28, 0.56, 11.14], "La21": [1.36, 2.12, 11.33], "La22": [0.82, 9.83, 11.17], "La23": [10.09, 4.97, 3.71], "La24": [1.81, 8.53, 3.94], "La25": [10.39, 3.1, 8.25], "La26": [7.29, 0.26, 8.06], "La27": [10.23, 10.38, 8.37], "La28": [7.69, 10.49, 11.68], "La29": [0.91, -0.04, 8.38], "La30": [6.61, 9.13, 8.41], "La31": [4.17, 1.62, 1.96], "La32": [3.94, 2.12, 8.11], "La33": [3.46, 7.8, 0.71], "La34": [1.84, 11.6, 1.88], "La35": [6.62, 4.45, 1.97], "La36": [7.77, 6.21, 6.21], "La37": [7.89, 10.69, 4.97], "La38": [4.38, 11.75, 5.57], "La39": [9.56, 4.2, 12.11], "La40": [11.58, 7.22, 1.03], "La41": [1.01, 6.06, 10.17], "O42": [9.82, 9.05, 0.65], "O43": [1.26, 7.61, 11.94], "O44": [11.86, 8.51, 9.18], "O45": [8.92, 2.59, 10.29], "O46": [5.72, 7.41, 7.06], "O47": [6.34, 10.86, 6.94], "O48": [0.58, 9.56, 2.28], "O49": [10.22, 6.06, 5.81], "O50": [6.15, 2.35, 3.12], "O51": [3.91, 8.79, 2.81], "O52": [0.32, 0.38, 3.64], "O53": [2.62, 3.73, 6.58], "O54": [11.26, 2.4, 12.38], "O55": [11.62, 11.53, 9.78], "O56": [3.37, 6.47, 4.98], "O57": [8.02, 0.51, 4.67], "O58": [4.53, 4.22, 9.1], "O59": [2.13, 6.62, 8.14], "O60": [2.72, 0.95, 9.76], "O61": [5.93, 1.59, 9.54], "O62": [8.09, 8.43, 10.17], "O63": [5.25, 2.86, 0.33], "O64": [6.81, 4.64, 11.18], "O65": [5.87, 10.48, 10.16], "O66": [5.72, 10.38, 4.26], "O67": [11.59, 5.16, 8.44], "O68": [8.32, 2.35, 7.31], "O69": [7.88, 10.73, 2.4], "O70": [11.08, 4.86, 1.6], "O71": [0.34, 4.13, 4.52], "O72": [11.8, 1.82, 9.55], "O73": [8.12, 6.11, 1.14], "O74": [1.67, 6.81, 2.33], "O75": [3.26, 9.58, 5.79], "O76": [7.74, 4.77, 4.2], "O77": [6.17, 4.46, 6.73], "O78": [0.59, 7.74, 5.82], "O79": [8.89, 12.37, 12.69], "O80": [10.71, 6.13, 11.22], "O81": [5.46, 1.21, 6.56], "O82": [3.86, 12.18, 3.16], "O83": [8.54, 5.4, 8.36], "O84": [1.99, 4.29, 11.29], "O85": [2.57, 0.61, 6.73], "O86": [9.27, 11.73, 6.82], "O87": [14.35, 10.63, 9.37], "O88": [2.57, 0.74, 0.43], "O89": [5.75, -0.14, 0.42], "O90": [3.02, 10.16, 12.54], "O91": [4.43, 5.47, 1.65], "O92": [7.6, 8.12, 4.58], "O93": [12.02, 11.83, 0.25], "O94": [8.65, 11.66, 9.81], "O95": [4.6, 6.82, 11.29], "O96": [10.21, 10.54, 4.2], "O97": [9.96, 2.22, 3.42], "O98": [6.44, 8.77, 0.72], "O99": [10.35, 7.37, 3.17], "O100": [0.09, 10.6, 7.09], "O101": [2.34, 2.74, 2.95], "O102": [8.15, 2.97, 0.99], "O103": [11.69, 1.76, 6.62], "O104": [8.92, 8.48, 7.31], "Sb105": [6.99, 3.82, 8.95]}}, "gap_in_hse06_ev": 4.67, "gap_in_r2scan_ev": 3.67, "levels": [{"charges": "+2/+1", "above_valence_edge_in_hse06_ev": 3.59, "below_conduction_edge_in_hse06_ev": 1.08, "above_valence_edge_in_r2scan_ev": 2.83}, {"charges": "+1/0", "above_valence_edge_in_hse06_ev": 1.73, "below_conduction_edge_in_hse06_ev": 2.94, "above_valence_edge_in_r2scan_ev": 0.97}, {"charges": "0/−1", "above_valence_edge_in_hse06_ev": 3.79, "below_conduction_edge_in_hse06_ev": 0.88, "above_valence_edge_in_r2scan_ev": 3.06}, {"charges": "+2/0", "above_valence_edge_in_hse06_ev": 2.66, "below_conduction_edge_in_hse06_ev": 2.01, "above_valence_edge_in_r2scan_ev": 1.9}], "vertical_levels": [{"from_charge": "+1", "to_charge": "+2", "above_valence_edge_in_hse06_ev": 0.92, "below_conduction_edge_in_hse06_ev": 3.75}, {"from_charge": "+1", "to_charge": "0", "above_valence_edge_in_hse06_ev": 3.35, "below_conduction_edge_in_hse06_ev": 1.32}, {"from_charge": "0", "to_charge": "+1", "above_valence_edge_in_hse06_ev": 0.09, "below_conduction_edge_in_hse06_ev": 4.58}, {"from_charge": "−1", "to_charge": "0", "above_valence_edge_in_hse06_ev": 1.8, "below_conduction_edge_in_hse06_ev": 2.87}], "u_by_charge_in_hse06_ev": {"+1": -1.86, "0": 2.06}, "states_in_hse06": [{"charge": "+2", "unpaired_electrons": 0, "lowest_of_the_charges_tried_at_fermi_levels": "below 2.66 eV", "formation_energy_in_r2scan_ev": 1.57, "correction_included_in_hse06_ev": 0.15, "bonds_of_the_added_Sb": "O at 1.96, O at 1.99, O at 2.02, O at 2.03, O at 2.03, O at 2.05 Å", "unpaired_electrons_tried_in_either_method": [0], "starts": {"HSE06": 1, "r²SCAN": 12}, "largest_force_ev_per_angstrom": 0.028, "relaxed_positions_of_atoms_that_moved_over_0.15_angstrom": {"La1": [8.36, 1.27, 2.41], "La2": [10.25, 8.32, 5.23], "La3": [0.16, 2.5, 2.22], "La4": [4.06, 11.47, 10.74], "La6": [10.68, 0.01, 5.38], "La9": [6.98, 2.47, 5.44], "La15": [4.27, 4.45, 11.3], "La18": [2.8, 5.13, 3.46], "La26": [7.17, 0.03, 8.16], "La30": [6.73, 9.03, 8.26], "La33": [3.42, 7.65, 0.8], "La35": [6.55, 4.43, 2.12], "La36": [7.78, 6.06, 6.3], "La37": [7.84, 10.82, 4.82], "La41": [1.15, 6.01, 10.19], "O45": [8.76, 2.8, 10.2], "O46": [5.81, 7.27, 7.03], "O47": [6.3, 10.72, 6.81], "O53": [2.79, 3.81, 6.39], "O56": [3.42, 6.58, 5.14], "O57": [8.31, 0.64, 4.66], "O58": [3.51, 4.19, 9.19], "O60": [2.88, 0.94, 9.84], "O61": [6.14, 2.03, 9.42], "O64": [6.62, 4.64, 10.4], "O65": [6.05, 10.78, 9.8], "O68": [8.25, 2.36, 7.57], "O73": [7.91, 6.03, 1.0], "O76": [7.65, 4.66, 4.41], "O77": [6.16, 4.14, 7.4], "O81": [5.53, 1.06, 6.55], "O83": [8.62, 5.03, 8.41], "O84": [1.94, 4.41, 11.66], "O86": [9.11, 11.63, 6.85], "O88": [2.08, 1.22, 0.86], "O89": [5.69, -0.27, 0.17], "O90": [2.97, 10.29, 12.48], "O91": [4.48, 5.49, 1.87], "O93": [11.94, 11.7, 0.19], "O97": [10.07, 2.57, 3.09], "O98": [6.45, 8.84, 0.5], "O99": [10.22, 7.29, 3.14], "O100": [0.02, 10.83, 7.01], "O101": [2.52, 2.84, 3.22], "O102": [8.01, 3.03, 0.86], "O104": [8.92, 8.33, 7.39], "Sb105": [7.35, 3.58, 8.93]}}, {"charge": "+1", "unpaired_electrons": 1, "carriers": "on or beside the defect", "formation_energy_in_r2scan_ev": 4.4, "correction_included_in_hse06_ev": 0.02, "bonds_of_the_added_Sb": "O at 1.94, O at 2.02, O at 2.12, O at 2.12, O at 2.15 Å", "atoms_with_most_spin": [{"atom": "Sb105", "spin": 0.34}, {"atom": "O64", "spin": 0.17, "from_the_added_atom_angstrom": 2.0, "bonds": "Sb at 2.02, La at 2.45, La at 2.59 Å"}, {"atom": "O77", "spin": 0.15, "from_the_added_atom_angstrom": 2.1, "bonds": "Sb at 2.12, La at 2.53, La at 2.54, La at 2.60 Å"}, {"atom": "O68", "spin": 0.12, "from_the_added_atom_angstrom": 2.1, "bonds": "Sb at 2.15, La at 2.45, La at 2.46, La at 2.53 Å"}], "unpaired_electrons_tried_in_either_method": [1], "starts": {"HSE06": 2, "r²SCAN": 14}, "largest_force_ev_per_angstrom": 0.017, "relaxed_positions_of_atoms_that_moved_over_0.15_angstrom": {"La1": [8.34, 1.28, 2.4], "La3": [0.14, 2.5, 2.28], "La4": [4.18, 11.52, 10.68], "La6": [10.7, 0.03, 5.37], "La7": [6.74, 6.98, 11.48], "La18": [2.8, 5.16, 3.45], "La30": [6.77, 9.06, 8.31], "La32": [4.05, 2.03, 8.25], "La37": [7.88, 10.83, 4.84], "O45": [8.73, 2.71, 10.17], "O48": [0.57, 9.67, 2.4], "O53": [2.61, 3.96, 6.41], "O56": [3.49, 6.59, 5.1], "O57": [8.29, 0.64, 4.65], "O58": [3.86, 4.1, 9.17], "O61": [5.61, 0.89, 9.68], "O62": [8.14, 8.28, 10.16], "O64": [6.68, 4.73, 10.5], "O65": [5.93, 10.18, 10.12], "O68": [8.29, 2.39, 7.48], "O73": [7.93, 6.06, 0.98], "O76": [7.66, 4.74, 4.33], "O77": [6.29, 4.33, 7.19], "O83": [8.67, 5.06, 8.44], "O84": [1.94, 4.42, 11.54], "O88": [2.02, 1.31, 0.94], "O89": [5.73, -0.29, 0.21], "O90": [2.97, 10.36, 12.5], "O95": [4.46, 6.76, 11.34], "O97": [10.04, 2.56, 3.12], "O100": [0.05, 10.79, 7.01], "O101": [2.59, 2.86, 3.29], "O102": [8.01, 3.05, 0.87], "O104": [8.99, 8.35, 7.37], "Sb105": [7.36, 3.7, 8.9]}}, {"charge": "0", "unpaired_electrons": 0, "carriers": "on or beside the defect", "lowest_of_the_charges_tried_at_fermi_levels": "above 2.66 eV and below 3.79 eV", "formation_energy_in_r2scan_ev": 5.37, "bonds_of_the_added_Sb": "O at 1.96, O at 1.97, O at 2.05 Å", "unpaired_electrons_tried_in_either_method": [0, 2], "starts": {"HSE06": 3, "r²SCAN": 39}, "largest_force_ev_per_angstrom": 0.042, "relaxed_positions_of_atoms_that_moved_over_0.15_angstrom": {"La1": [8.22, 1.22, 2.38], "La3": [0.1, 2.42, 2.29], "La4": [4.15, 11.48, 10.68], "La5": [6.68, 1.47, 11.65], "La7": [6.71, 7.01, 11.48], "La18": [2.78, 5.15, 3.39], "La30": [6.77, 9.12, 8.32], "La32": [4.07, 2.01, 8.28], "O45": [8.7, 2.65, 10.09], "O53": [2.55, 3.89, 6.55], "O58": [4.22, 4.11, 9.16], "O60": [2.64, 0.93, 9.89], "O61": [5.62, 0.83, 9.7], "O62": [8.15, 8.29, 10.15], "O64": [6.82, 4.67, 10.81], "O65": [5.88, 10.07, 10.21], "O68": [8.58, 2.22, 7.03], "O69": [7.89, 10.58, 2.36], "O73": [7.95, 6.08, 0.96], "O77": [6.09, 4.52, 6.51], "O83": [8.5, 5.09, 8.46], "O88": [1.97, 1.28, 0.95], "O89": [5.67, -0.28, 0.27], "O90": [2.95, 10.32, 12.51], "O95": [4.44, 6.76, 11.33], "O101": [2.58, 2.85, 3.27], "O102": [8.03, 3.02, 0.88], "Sb105": [7.26, 3.74, 9.14]}}, {"charge": "−1", "unpaired_electrons": 1, "carriers": "on or beside the defect", "lowest_of_the_charges_tried_at_fermi_levels": "above 3.79 eV", "formation_energy_in_r2scan_ev": 8.44, "correction_included_in_hse06_ev": 0.09, "bonds_of_the_added_Sb": "O at 2.04, O at 2.06, O at 2.47, O at 2.49 Å", "atoms_with_most_spin": [{"atom": "Sb105", "spin": 0.48}], "other_minima": [{"uncorrected_energy_over_this_in_hse06_ev": 0.25, "unpaired_electrons": 1}, {"uncorrected_energy_over_this_in_hse06_ev": 0.4, "unpaired_electrons": 1, "carriers": "some trapped elsewhere in the film"}], "unpaired_electrons_tried_in_either_method": [1], "starts": {"HSE06": 3, "r²SCAN": 22}, "largest_force_ev_per_angstrom": 0.044, "relaxed_positions_of_atoms_that_moved_over_0.15_angstrom": {"La1": [8.14, 1.14, 2.31], "La3": [0.09, 2.42, 2.3], "La4": [4.21, 11.54, 10.68], "La5": [6.76, 1.72, 11.43], "La6": [10.31, 0.59, 5.28], "La7": [6.72, 7.01, 11.5], "La15": [4.17, 4.54, 11.5], "La18": [2.78, 5.16, 3.37], "La30": [6.77, 9.13, 8.33], "La31": [4.12, 1.75, 2.03], "La32": [4.06, 2.01, 8.24], "O45": [8.92, 2.37, 10.31], "O48": [0.62, 9.69, 2.47], "O52": [0.39, 0.54, 3.68], "O53": [2.58, 3.88, 6.58], "O56": [3.46, 6.56, 5.06], "O57": [7.99, 0.5, 4.51], "O58": [4.31, 4.12, 9.2], "O61": [5.59, 0.8, 9.63], "O62": [8.14, 8.28, 10.15], "O63": [5.14, 2.78, 0.21], "O64": [6.78, 4.58, 11.02], "O65": [5.86, 10.07, 10.19], "O68": [8.73, 2.1, 6.83], "O73": [7.97, 6.14, 1.01], "O83": [8.55, 5.11, 8.45], "O84": [1.89, 4.36, 11.39], "O88": [2.02, 1.28, 0.95], "O89": [5.83, -0.29, 0.21], "O95": [4.45, 6.79, 11.38], "O101": [2.57, 2.87, 3.27], "Sb105": [6.79, 4.23, 8.99]}}]}